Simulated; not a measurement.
{"formula": "TaNbIr2", "space_group": "P4/mmm", "property": "relaxed structure and formation energy", "method": {"name": "r²SCAN", "program": "dft", "known_error": "On alloys and other crystals with few anions or none in our tests, it missed measured formation enthalpies by 0.05 eV per atom and volumes by 1.5% on average. Its competing phases and elements may have used any of our builds. Put on one zero, their energies agreed within 0.13 meV per atom in nine of ten, but about one magnetic run in fifty ended in another state."}, "notes": ["A learned potential took the relaxation's first steps, and DFT finished it. No distortion of lower symmetry was looked for, except any that an order of spins or orbitals brings, so the crystal may be unstable against one.", "The values with spin–orbit coupling rest on a further run, with no atom moved. All the others leave it out.", "The hull is built from a list of measured and predicted phases of these elements, in the same method. Most of those were relaxed by a learned potential and then loosely by DFT, which in a few left the potential's cell as it was.", "In our tests the cohesive energies of 22 transition metals missed by 0.4 eV per atom on average, and a compound carries its elements' errors in proportion.", "The states at the Fermi level are averaged over about 0.1 eV.", "The formation energy is relative to bcc Ta, bcc Nb and fcc Ir."], "structure": {"cell": {"a": 4.054, "c": 3.855}, "sites": [["Ta", "1a", 0, 0, 0], ["Nb", "1c", 0.5, 0.5, 0], ["Ir", "2e", 0, 0.5, 0.5]], "relaxed_in": "r²SCAN", "before_relaxation": {"source": "a calculated one from the Alexandria database", "space_group": "P4/mmm", "cell": {"a": 4.073, "c": 3.888}, "sites": [["Ta", "1a", 0, 0, 0], ["Nb", "1c", 0.5, 0.5, 0], ["Ir", "2e", 0, 0.5, 0.5]]}}, "values": {"formation_energy_eV_per_atom": -0.618, "energy_above_hull_meV_per_atom": 16, "cohesive_energy_eV_per_atom": 7.78, "band_gap_eV": 0.0, "states_at_fermi_level_per_eV_per_atom": 0.71, "unenhanced_sommerfeld_coefficient_mJ_per_K2_per_mol_of_atoms": 1.67, "density_g_per_cm3": 17.26, "volume_Å3_per_atom": 15.84, "magnetic_order": "none", "formation_energy_with_spin_orbit_eV_per_atom": -0.617, "band_gap_with_spin_orbit_eV": 0.0, "states_at_fermi_level_with_spin_orbit_per_eV_per_atom": 0.74, "dimensions_of_bonding": 3, "is_polar": false, "nearest_neighbours_Å": {"Nb–Ir": 2.8, "Ta–Ir": 2.8}, "neighbours": {"Ta": "8 Ir at 2.80 Å and 4 Nb at 2.87 Å [cuboctahedron]", "Nb": "8 Ir at 2.80 Å and 4 Ta at 2.87 Å [cuboctahedron]", "Ir": "4 Ta at 2.80 Å, 4 Nb at 2.80 Å and 4 Ir at 2.87 Å [cuboctahedron]"}, "shortest_distances_of_other_pairs_Å": {"Ta–Ta": 3.85, "Nb–Nb": 3.85}, "lowest_mixture_of_other_formulas": [{"formula": "TaIr2", "space_group": "I4_1/amd", "share_of_atoms": 0.375, "formation_energy_eV_per_atom": -0.723, "structure_is_from": "our own calculations"}, {"formula": "Ta2NbIr3", "space_group": "Imma", "share_of_atoms": 0.375, "formation_energy_eV_per_atom": -0.643, "structure_is_from": "Alexandria"}, {"formula": "Nb3Ir", "space_group": "Pm-3n", "share_of_atoms": 0.25, "formation_energy_eV_per_atom": -0.487, "structure_is_from": "the Materials Project"}], "energy_above_that_mixture_meV_per_atom": 16}, "notes_on_the_results": {"notes": ["No lower state came from starting with parallel or opposed spins."]}, "run_times": {"relaxation_and_ground_state": ["The learned potential PET-MAD, first guess at the structure, which DFT may not use (4 atoms): 18 s on 4 vCPUs (AMD EPYC).", "r²SCAN single point, 13 runs: from 5 s (4 atoms, 128 k-points, spin-polarised) to 14 s (8 atoms, 294 k-points, spin-polarised, light settings) on 4 vCPUs, summing to 1.7 min.", "r²SCAN relaxation (4 atoms, 588 k-points, 5 steps): 13 s on 4 vCPUs (AMD EPYC).", "r²SCAN relaxation (4 atoms, 3,380 k-points, 6 steps): 7 s on 16 vCPUs (AMD EPYC).", "r²SCAN single point with band energies (4 atoms, 686 k-points, bands at 307 k-points): 9 s on 4 vCPUs (AMD EPYC).", "r²SCAN single point with density of states (4 atoms, 2,304 k-points): 13 s on 4 vCPUs (AMD EPYC).", "r²SCAN+SOC single point with density of states (4 atoms, 2,304 k-points): 15 s on 16 vCPUs (AMD EPYC).", "Together these used 16 vCPU-minutes."]}}